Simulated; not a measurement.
{"formula": "LiCu2SbS4", "space_group": "I-42m", "property": "phonon spectrum", "method": {"name": "harmonic phonons by finite displacements in r²SCAN", "program": "The DFT code for the forces and phonopy 4.13 for the interpolation, with our own scripts for the force constants and sums", "known_error": "In our tests of r²SCAN on insulators without moments, the highest optical frequency at Γ, without any longitudinal shift, was typically 1.3% from the measured one (91 crystals) and the entropy at 298 K 1.2% (62), with nine in ten within about 6 and 4%, but one soft polar mode was 30% too low."}, "notes": ["The force constants are from frozen waves at 4 distinct wavevectors, on a superlattice that is at least 10 Å across.", "The LO–TO splitting is from Born charges and ε∞ found by perturbation theory with r²SCAN.", "The optical frequencies at Γ are without the shift of the longitudinal modes.", "The sums over the modes are given whether or not the crystal survives to each temperature, and leave out anharmonicity and thermal expansion.", "An instability between the calculated wavevectors could be missed, as could a weak one to a uniform strain.", "The Debye temperature is that of a Debye spectrum with the same mean frequency, and can lie far from the usual one, which rests on the sound waves.", "The dispersion's lines are in the reciprocal axes of the conventional cell, and run from Γ up to the wave that doubles the primitive cell. A point with * is interpolated, which is least sure for the lowest branches, and can make a real mode imaginary. At ζ = 0 the longitudinal modes have their shift for that direction.", "Wavevectors q are in the reciprocal axes of the conventional cell.", "The values leave out spin–orbit coupling.", "The remaining notes are on the crystal's structure and ground state.", "r²SCAN puts Cu's and Ag's filled d levels too high, so such a compound's gap is typically 0.6 to 1.1 eV too narrow, and can close."], "structure": {"cell": {"a": 5.489, "c": 10.668}, "sites": [["Li", "2a", 0, 0, 0], ["Cu", "4d", 0, 0.5, 0.25], ["Sb", "2b", 0, 0, 0.5], ["S", "8i", 0.2471, 0.2471, 0.3649]], "relaxed_in": "r²SCAN", "starting_structure": "a calculated one, made by putting other elements into a structure from the Materials Project or the Crystallography Open Database and relaxing it with the learned potential PET-OMat"}, "values": {"has_imaginary_modes": false, "highest_frequency_cm-1": 395, "optical_frequencies_at_gamma_cm-1": [77, 77, 81, 100, 100, 133, 171, 195, 195, 236, 237, 237, 276, 290, 310, 331, 336, 336, 347, 347, 387], "highest_longitudinal_frequency_at_gamma_cm-1": 392, "frequencies_at_zone_boundary_cm-1": {"q = (1/2, 0, 1/2)": [52, 70, 76, 77, 84, 85, 100, 109, 128, 175, 193, 196, 214, 258, 259, 264, 271, 303, 330, 336, 347, 360, 366, 371], "q = (1/2, 1/2, 0)": [52, 60, 60, 63, 71, 88, 89, 103, 139, 180, 181, 188, 236, 236, 247, 279, 291, 310, 333, 338, 344, 348, 349, 389], "q = (0, 0, 1)": [53, 53, 71, 79, 79, 90, 90, 108, 111, 164, 189, 189, 229, 242, 242, 270, 297, 308, 340, 340, 347, 349, 349, 395]}, "dispersion_cm-1": {"(ζ, 0, 0)": {"ζ = 0": [0, 0, 0, 77, 77, 81, 100, 100, 133, 171, 195, 199, 236, 237, 242, 276, 290, 310, 331, 336, 337, 347, 368, 387], "ζ = 1/4*": [36, 45, 58, 79, 79, 87, 93, 98, 133, 174, 194, 195, 228, 244, 249, 272, 285, 308, 328, 338, 339, 353, 369, 379], "ζ = 1/2*": [60, 69, 70, 75, 83, 91, 93, 114, 127, 175, 192, 196, 215, 258, 261, 261, 272, 303, 330, 342, 342, 359, 368, 370], "ζ = 3/4*": [59, 66, 71, 74, 81, 90, 93, 115, 117, 166, 192, 193, 222, 247, 250, 268, 287, 302, 337, 342, 346, 352, 359, 384], "ζ = 1": [53, 53, 71, 79, 79, 90, 90, 108, 111, 164, 189, 189, 229, 242, 242, 270, 297, 308, 340, 340, 347, 349, 349, 395]}, "(ζ, ζ, 0)": {"ζ = 0": [0, 0, 0, 77, 77, 81, 100, 100, 133, 171, 195, 199, 236, 237, 242, 276, 290, 310, 331, 336, 337, 347, 368, 387], "ζ = 1/8*": [23, 30, 48, 77, 81, 83, 96, 97, 134, 173, 193, 197, 232, 238, 248, 273, 289, 309, 330, 336, 340, 348, 369, 383], "ζ = 1/4*": [40, 56, 74, 76, 84, 86, 90, 91, 135, 178, 188, 194, 229, 241, 259, 260, 289, 309, 330, 335, 342, 348, 368, 379], "ζ = 3/8*": [50, 66, 69, 69, 71, 87, 87, 100, 138, 180, 183, 190, 232, 241, 248, 273, 291, 310, 333, 335, 343, 349, 357, 385], "ζ = 1/2": [52, 60, 60, 63, 71, 88, 89, 103, 139, 180, 181, 188, 236, 236, 247, 279, 291, 310, 333, 338, 344, 348, 349, 389]}, "(0, 0, ζ)": {"ζ = 0": [0, 0, 0, 77, 77, 81, 100, 100, 133, 173, 195, 195, 236, 237, 237, 276, 290, 310, 336, 336, 346, 347, 347, 392], "ζ = 1/4*": [21, 21, 36, 77, 77, 80, 98, 98, 131, 171, 194, 194, 236, 238, 238, 275, 292, 308, 336, 336, 347, 348, 348, 393], "ζ = 1/2*": [38, 38, 69, 76, 78, 78, 95, 95, 125, 168, 192, 192, 236, 240, 240, 272, 294, 307, 338, 338, 348, 348, 348, 393], "ζ = 3/4*": [50, 50, 72, 79, 79, 92, 92, 94, 117, 165, 190, 190, 232, 241, 241, 270, 296, 307, 339, 339, 347, 349, 349, 394], "ζ = 1": [53, 53, 71, 79, 79, 90, 90, 108, 111, 164, 189, 189, 229, 242, 242, 270, 297, 308, 340, 340, 347, 349, 349, 395]}}, "density_of_states": {"bin_width_cm-1": 20, "percent_of_modes": [0, 1, 6, 12, 13, 3, 4, 0, 4, 8, 1, 4, 7, 5, 4, 4, 8, 10, 4, 3]}, "mean_frequency_cm-1": 208, "mean_frequency_by_element_cm-1": {"Li": 328, "Cu": 111, "Sb": 148, "S": 242}, "debye_temperature_of_the_mean_frequency_K": 399, "widest_gap_cm-1": 24, "branch_groups": [{"branches": 9, "range_cm-1": [0, 140], "kinetic_energy_percent": {"Cu": 52, "Sb": 24, "S": 22}}, {"branches": 3, "range_cm-1": [164, 199], "kinetic_energy_percent": {"S": 59, "Cu": 25, "Li": 10}}, {"branches": 6, "range_cm-1": [214, 310], "kinetic_energy_percent": {"S": 88}}, {"branches": 6, "range_cm-1": [328, 395], "kinetic_energy_percent": {"S": 48, "Li": 41, "Sb": 11}}], "zero_point_energy_meV_per_atom": 38.7, "vibrational_free_energy_meV_per_atom": {"50 K": 38, "100 K": 34, "200 K": 17, "298 K": -10, "600 K": -135, "1000 K": -359}, "vibrational_entropy_J_per_K_mol_atoms": {"50 K": 3.8, "100 K": 10.5, "200 K": 22.2, "298 K": 30.8, "600 K": 47.3, "1000 K": 59.8}, "isochoric_heat_capacity_J_per_K_mol_atoms": {"50 K": 6.6, "100 K": 13.2, "200 K": 20.2, "298 K": 22.5, "600 K": 24.3, "1000 K": 24.7}, "isochoric_specific_heat_at_298_K_J_per_g_K": 0.469, "mean_on_site_force_constant_N_per_m": {"Li": 47, "Cu": 60, "Sb": 239, "S": 126}, "rms_displacement_along_one_axis_at_298_K_Å": {"Li": 0.144, "Cu": 0.135, "Sb": 0.096, "S": 0.109}, "rms_displacement_along_one_axis_at_0_K_Å": {"Li": 0.093, "Cu": 0.055, "Sb": 0.038, "S": 0.054}, "rms_displacement_by_axis_at_298_K_Å": {"Li": {"c": 0.15, "perpendicular to c": 0.141}, "Cu": {"c": 0.135, "perpendicular to c": 0.135}, "Sb": {"c": 0.091, "perpendicular to c": 0.099}, "S": {"c": 0.109, "perpendicular to c": 0.108}}}, "ground_state": {"method": "r²SCAN", "program": "dft", "energy_above_hull_meV_per_atom": 14, "magnetic_order": "none"}, "notes_on_the_results": {"notes": ["The zone's boundary is listed only where a wave doubles the cell. The softest mode there has 43% of its kinetic energy on Cu, 34% on Sb and 22% on S."]}, "run_times": {"this_property": ["r²SCAN single point (8 atoms, 8×8×8 k-mesh): 28 s on 4 vCPUs (Intel Xeon).", "r²SCAN single point, 34 runs: from 10 s (8 atoms, 8×8×8 k-mesh) to 83 s (16 atoms, 256 k-points) on 16 vCPUs, summing to 21 min.", "r²SCAN DFPT permittivity and Born charges with their ground state (8 atoms, 245 k-points, further k-points of its own for the field's response): 95 s on 4 vCPUs (Intel Xeon 6975P-C).", "phonopy, phonon spectrum and thermal properties from given force constants (8 atoms): 2 s on 4 vCPUs (AMD EPYC).", "phonopy, phonon density of states from given force constants (8 atoms): 2 s on 4 vCPUs (AMD EPYC).", "phonopy, phonon dispersion from given force constants (8 atoms): 1 s on 4 vCPUs (AMD EPYC).", "Together these used 5.7 vCPU-hours."]}}